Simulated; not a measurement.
{"subject": "Diffusion of one Mo adatom at a close-packed step of Ir(100)", "series": ["Adatoms at a close-packed step of Ir(100), in which the adatom changes", "Mo adatoms at a close-packed step of metals' fcc (100) faces, in which the substrate's metal changes"], "substrate": "The cell has Ir₈₀ and one adatom, in 10.84 × 12.42 Å at 84°, and is 23.5 Å high. It was cut from the fcc crystal (a = 3.834 Å in r²SCAN+rVV10), with close-packed rows along x, and its lowest 40 atoms are held. The slab is the vicinal (9 1 1) face, whose straight steps have no kinks and lie only four or five rows apart. The clean slab was relaxed in each semilocal method, also from one random shake, which found nothing lower by over 0.02 eV. No other reconstruction was tried, whatever the real face does.", "method": {"r²SCAN+rVV10": "Plane-wave PAW in the DFT code, with a cutoff of 570 eV (the middle of a smooth one), 3 × 3 k-points centred on Γ, Gaussian smearing of 0.15 eV extrapolated to zero, and a dipole correction. Spin is collinear, with a free moment. Each site and saddle is converged to 0.03 eV/Å on DFT's own forces, and each saddle's DFT curvature along its path is negative or nearly zero, unless a doubt says otherwise. Forces had an SCF tolerance of 1e-6 eV an atom, which is looser than the default. Each energy had the default, and the program's search for lower electronic states.", "PBEsol": "Converged in the same way at its own lattice constant (-0.1%), with a cutoff of 420 eV. Its points began at r²SCAN+rVV10's, and it had no search of its own for other sites or paths.", "RPBE": "Converged in the same way at its own lattice constant (+1.4%), with a cutoff of 420 eV. Its points began at r²SCAN+rVV10's, and it had no search of its own for other sites or paths.", "search": "The learned potential PET-MAD-S v1.6.0 and then PET-OMAD-S v1.0.0, corrected to this case's 53 r²SCAN+rVV10 points, proposed the structures. From 25 unlike places it found 5 sites and traced 7 paths between sites, and 3 exchanges with one surface atom, of which DFT followed the lowest if it came within about 0.6 eV of the hops. Every energy here is DFT's, but which sites a saddle joins, and the stability of each point in other directions, rest on that corrected potential.", "left_out": "The energies have no zero-point or thermal part, and no spin–orbit coupling. The cell is neutral, and the surface has no defects but those named."}, "known_errors": ["Against 5 measured barriers along steps, r²SCAN+rVV10's median error is 35% (0.27 eV), and against 10 measured Ehrlich–Schwoebel barriers it is 0.15 eV (120% of their mean size), with 0.68 eV the worst. PBEsol's are 39% and 136%, and RPBE's 30% and 98%. Always guessing the median measured value would err by 18% and 0.05 eV (44%), so both miss our marks. It was noticed afterwards that one measured descent probably counts from a trap at the step's brink. Counted so, r²SCAN+rVV10's median error falls to 0.10 eV (85%), which still misses. Real steps have kinks, at which descent can be easier. On flat faces, mostly of metals, r²SCAN+rVV10's barriers have a median error of 26% against 87 measurements, which misses our mark of 20%.", "Against 26 measured adsorption energies of metal atoms, nearly all on metals, r²SCAN+rVV10's median error is 26% (0.53 eV; always guessing the measured median gives 15%), and it binds too strongly in 21. That misses our mark of 10%.", "A harder search from other starts, begun on another potential, was made for 7 random cases of this sort (1 slower one had not ended, and may do worse). It changed none of 27 barriers by over 0.03 eV, and 1 more had a value in only one of the searches. Rearranged structures are only met by chance, and it met one over 0.1 eV below the usual search's lowest in none of those cases.", "In 4 random cases at steps, one more layer with a finer k-mesh and more vacuum changed barriers by a mean of 0.02 eV (4% of their mean size) and at most 0.05 eV, and adsorption energies by a mean of 0.01 eV (1% or less of their mean size) and at most 0.01 eV. It changed one case's Ehrlich–Schwoebel barriers by more, from +0.09 to -0.06 eV by a hop, and from -0.07 to -0.16 by exchange. Wider terraces weren't tried. "], "meanings": "An adsorption energy is from the clean slab and the free atom, and is negative where the atom binds. The terrace's hop runs along the step, between the first and second rows behind the edge's own. A barrier for descending counts from the lowest site at the brink, or from the terrace's if the brink has none. An Ehrlich–Schwoebel barrier is the descent's saddle less that of the terrace's hop. In an exchange the adatom takes the place of an atom of the edge, and pushes it out to the step's foot. Exchange on the terrace and along the foot isn't covered, though on some (100) faces it is the terrace's easier move.", "energies_eV": {"barrier for hopping on the terrace": {"r²SCAN+rVV10": 1.359, "PBEsol": 1.374, "RPBE": 1.27}, "barrier for hopping along the step's foot": {"r²SCAN+rVV10": 1.146, "PBEsol": 1.175, "RPBE": 1.109}, "barrier for descending by a hop": {"r²SCAN+rVV10": 1.767, "PBEsol": 1.948, "RPBE": 1.654}, "barrier for descending by exchange": {"r²SCAN+rVV10": 1.109, "PBEsol": 1.203, "RPBE": 1.012}, "adsorption energy at the step's foot": {"r²SCAN+rVV10": -6.489, "PBEsol": -7.485, "RPBE": -5.982}}, "agreement_between_methods": ["The barrier for hopping along the step's foot spans 0.066 eV among these 3 methods, or 6% of their mean size.", "They disagree on the sign of the Ehrlich–Schwoebel barrier, by exchange.", "The adsorption energy at the step's foot spans 1.503 eV among these 3 methods, or 23% of their mean size.", "Of descent by a hop and descent by exchange, descent by exchange is lower in r²SCAN+rVV10, PBEsol and RPBE."], "rates_per_second": {"about": "At 25, 100, 250 and 400 °C, for crossing one copy of that saddle from the site that its barrier counts from, by transition-state theory with no tunnelling or recrossing. Every method takes r²SCAN+rVV10's prefactors, which treat the adatom alone, on a held slab, as a quantum harmonic oscillator. The prefactors haven't been checked against measurements, and an error of 0.1 eV in a barrier changes a rate 49-fold at 25 °C and 5.6-fold at 400 °C.", "hopping on the terrace": {"prefactor": "3.9e12, 3.8e12, 3.8e12, 3.8e12 (from vibrations of 4.2, 4.3 and 7.2 THz at the site, and 5.4 and 6.5 THz across the saddle)", "r²SCAN+rVV10": "4.1e-11, 1.7e-6, 3.1e-1, 2.5e2", "PBEsol": "2.3e-11, 1.1e-6, 2.2e-1, 2.0e2", "RPBE": "1.3e-9, 2.7e-5, 2.2e0, 1.2e3", "fastest_over_slowest": "57, 25, 10, 6"}, "hopping along the step's foot": {"prefactor": "7.5e12, 7.4e12, 7.3e12, 7.3e12 (from vibrations of 4.4, 4.5 and 6.9 THz at the site, and 3.1 and 6.0 THz across the saddle)", "r²SCAN+rVV10": "3.2e-7, 2.5e-3, 6.7e1, 1.9e4", "PBEsol": "1.0e-7, 1.0e-3, 3.5e1, 1.2e4", "RPBE": "1.4e-6, 7.8e-3, 1.5e2, 3.6e4", "fastest_over_slowest": "13, 7.8, 4.3, 3.1"}, "descending by a hop": {"prefactor": "4.3e12, 4.3e12, 4.2e12, 4.2e12 (from vibrations of 3.9, 4.2 and 7.3 THz at the site, and 4.5 and 6.4 THz across the saddle)", "r²SCAN+rVV10": "5.8e-18, 5.8e-12, 4.0e-5, 2.5e-1", "PBEsol": "5.1e-21, 2.1e-14, 7.2e-7, 1.1e-2", "RPBE": "4.7e-16, 2.0e-10, 4.9e-4, 1.7e0", "fastest_over_slowest": "9.3e4, 9.3e3, 6.8e2, 1.6e2"}, "descending by exchange": {"prefactor": "3.9e12, 3.8e12, 3.8e12, 3.8e12 (assumed to be that for hopping on the terrace, so these rates may be tenfold off or more)", "r²SCAN+rVV10": "6.9e-7, 4.0e-3, 7.9e1, 1.9e4", "PBEsol": "1.8e-8, 2.2e-4, 9.8e0, 3.8e3", "RPBE": "3.0e-5, 8.3e-2, 6.8e2, 1.0e5", "fastest_over_slowest": "1.7e3, 3.8e2, 69, 27"}}, "sites_and_saddles_in_r²SCAN+rVV10": {"terrace site": {"nearest_neighbours_A": "2 Ir at 2.44, 2 Ir at 2.45", "distance_beyond_the_edge's_row_A": -4.01, "height_over_the_edge's_row_A": 1.66, "most_displaced_atom_of_the_slab": "Ir, by 0.13 Å", "adatom's_Bader_charge_e": 0.89, "adatom's_Hirshfeld_moment_muB": 0.0, "change_in_the_work_function_eV": -0.71, "atoms_around_the_adatom_A": "Mo 0.00 0.00 0.00; Ir -1.38 1.58 -1.25; Ir 1.38 1.58 -1.25; Ir 1.37 -1.16 -1.67; Ir -1.38 -1.16 -1.66; Ir 0.00 0.48 -3.36"}, "saddle on the terrace": {"energy_over_the_terrace_site_eV": 1.359, "nearest_neighbours_A": "2 Ir at 2.27", "distance_beyond_the_edge's_row_A": -4.02, "height_over_the_edge's_row_A": 1.84, "most_displaced_atom_of_the_slab": "Ir, by 0.20 Å", "adatom's_Bader_charge_e": 0.8, "adatom's_Hirshfeld_moment_muB": 1.08, "cell's_moment_muB": 0.7, "change_in_the_work_function_eV": -0.65, "adatom's_rough_share_of_the_motion_along_the_path": 0.97, "atoms_around_the_adatom_A": "Mo 0.00 0.00 0.00; Ir 0.00 1.75 -1.44; Ir 0.00 -1.23 -1.90; Ir -2.70 -1.08 -1.91; Ir 2.70 -1.08 -1.91; Ir -2.71 1.60 -1.52; Ir 2.71 1.60 -1.52; Ir -1.35 0.51 -3.53; Ir 1.35 0.51 -3.53"}, "site at the brink": {"energy_over_the_terrace_site_eV": 0.285, "nearest_neighbours_A": "2 Ir at 2.43, 2 Ir at 2.49", "distance_beyond_the_edge's_row_A": -1.34, "height_over_the_edge's_row_A": 1.66, "most_displaced_atom_of_the_slab": "Ir, by 0.12 Å", "adatom's_Bader_charge_e": 0.85, "adatom's_Hirshfeld_moment_muB": 0.0, "change_in_the_work_function_eV": -0.76, "atoms_around_the_adatom_A": "Mo 0.00 0.00 0.00; Ir 1.38 -1.11 -1.67; Ir -1.38 -1.12 -1.67; Ir -1.38 1.56 -1.38; Ir 1.38 1.56 -1.38; Ir 0.00 0.50 -3.40"}, "saddle of the descent by a hop": {"energy_over_the_terrace_site_eV": 2.052, "nearest_neighbours_A": "2 Ir at 2.30", "distance_beyond_the_edge's_row_A": 0.88, "height_over_the_edge's_row_A": 1.7, "most_displaced_atom_of_the_slab": "Ir, by 0.15 Å", "adatom's_Bader_charge_e": 0.71, "adatom's_Hirshfeld_moment_muB": 1.73, "cell's_moment_muB": 1.44, "change_in_the_work_function_eV": -0.85, "adatom's_rough_share_of_the_motion_along_the_path": 0.95, "atoms_around_the_adatom_A": "Mo 0.00 0.00 0.00; Ir 1.44 -0.59 -1.69; Ir -1.44 -0.59 -1.69; Ir 0.00 1.05 -3.26; Ir 1.36 -3.25 -2.16; Ir -1.36 -3.25 -2.16; Ir 0.00 -1.69 -3.77"}, "saddle of the descent by exchange": {"energy_over_the_terrace_site_eV": 1.395, "nearest_neighbours_A": "1 Ir at 2.29, 1 Ir at 2.38, 1 Ir at 2.41", "distance_beyond_the_edge's_row_A": -0.74, "height_over_the_edge's_row_A": 1.1, "most_displaced_atom_of_the_slab": "Ir, by 1.28 Å, with its neighbours 1 Mo at 2.29, 1 Ir at 2.52, 1 Ir at 2.59 Å", "adatom's_Bader_charge_e": 1.01, "adatom's_Hirshfeld_moment_muB": 0.0, "change_in_the_work_function_eV": -0.45, "adatom's_rough_share_of_the_motion_along_the_path": 0.56, "atoms_around_the_adatom_A": "Mo 0.00 0.00 0.00; Ir -1.10 1.97 -0.36; Ir -0.82 -1.82 -1.30; Ir 2.03 0.89 -0.94; Ir 0.54 -0.15 -2.87; Ir 1.94 -1.78 -1.30; Ir 0.56 2.56 -2.38; Ir -2.15 -0.17 -2.92; Ir -3.42 0.98 -0.94; Ir -3.49 -1.75 -1.32"}, "site at the step's foot": {"nearest_neighbours_A": "1 Ir at 2.47, 1 Ir at 2.48, 2 Ir at 2.49, 1 Ir at 2.73", "distance_beyond_the_edge's_row_A": 2.76, "height_over_the_edge's_row_A": -0.12, "most_displaced_atom_of_the_slab": "Ir, by 0.11 Å", "adatom's_Bader_charge_e": 0.98, "adatom's_Hirshfeld_moment_muB": 0.0, "change_in_the_work_function_eV": -0.37, "atoms_around_the_adatom_A": "Mo 0.00 0.00 0.00; Ir 1.40 -1.09 -1.72; Ir -1.40 -1.10 -1.72; Ir -1.37 1.56 -1.38; Ir 1.37 1.56 -1.38; Ir 0.00 -2.72 -0.26; Ir 0.00 0.53 -3.50; Ir 2.74 -2.78 -0.28; Ir -2.74 -2.78 -0.28"}, "saddle along the step's foot": {"energy_over_the_terrace_site_eV": 0.876, "nearest_neighbours_A": "1 Ir at 2.38, 1 Ir at 2.50, 1 Ir at 2.61, 1 Ir at 2.74", "distance_beyond_the_edge's_row_A": 2.33, "most_displaced_atom_of_the_slab": "Ir, by 0.21 Å", "adatom's_Bader_charge_e": 0.92, "adatom's_Hirshfeld_moment_muB": 1.19, "cell's_moment_muB": 0.81, "change_in_the_work_function_eV": -0.35, "adatom's_rough_share_of_the_motion_along_the_path": 0.93, "atoms_around_the_adatom_A": "Mo 0.00 0.00 0.00; Ir -0.30 -0.63 -2.27; Ir 1.09 -2.18 -0.57; Ir -0.29 2.00 -1.66; Ir -1.63 -2.13 -0.56; Ir 2.45 -0.56 -2.06; Ir 2.42 2.06 -1.77; Ir -3.03 -0.58 -2.10; Ir -3.01 2.06 -1.78; Ir 1.07 1.02 -3.81"}}, "clean_surface": {"work_function_eV": {"r²SCAN+rVV10": 5.59, "PBEsol": 5.56, "RPBE": 5.28}}, "free_atom": {"moment_muB": {"r²SCAN+rVV10": 6.0, "PBEsol": 6.0, "RPBE": 6.0}}, "run_times": ["r²SCAN+rVV10 relaxation of a bulk metal in the DFT code (1 atoms): 12 s on 8 vCPUs (AMD EPYC).", "r²SCAN+rVV10 relaxation of a clean slab (80 atoms): 917 s on 16 vCPUs (AMD EPYC).", "search for sites and paths on the learned potential PET-MAD-S v1.6.0 (81 atoms): 318 s on 8 vCPUs (Intel Xeon).", "r²SCAN+rVV10 single points that steer the search in the DFT code, 5 runs (81 atoms): 439 to 675 s each on 16 vCPUs (AMD EPYC).", "search for sites and paths on the learned potential PET-OMAD-S v1.0.0, corrected to the DFT points so far, 6 runs (81 atoms): 154 to 339 s each on 8 vCPUs (AMD EPYC, Intel Xeon).", "r²SCAN+rVV10 points that settle a minimum, and its search for lower states, in the DFT code, 4 runs (81 atoms): 1,161 to 3,754 s each on 16 vCPUs (AMD EPYC, Intel Xeon).", "r²SCAN+rVV10 points that settle a saddle, and its search for lower states, in the DFT code, 7 runs (81 atoms): 1,472 to 11,813 s each on 16 vCPUs (AMD EPYC, AMD EPYC 9755, AMD EPYC 9R45, Intel Xeon).", "r²SCAN+rVV10 single point of a clean slab, with the search for lower states, in the DFT code (80 atoms): 865 s on 16 vCPUs (AMD EPYC).", "r²SCAN+rVV10 states of a free atom in the DFT code (1 atoms): 34 s on 8 vCPUs (AMD EPYC).", "r²SCAN+rVV10 single points for the adatom's vibrations in the DFT code, 6 runs (81 atoms): 481 to 2,878 s each on 16 vCPUs (AMD EPYC, AMD EPYC 9755, Intel Xeon, Intel Xeon 6975P-C).", "PBEsol relaxation of a bulk metal in the DFT code (1 atoms): 8 s on 8 vCPUs (AMD EPYC).", "PBEsol relaxation of a clean slab, 2 runs (80 atoms): 46 to 311 s each on 16 vCPUs (AMD EPYC).", "PBEsol single point of a clean slab, with the search for lower states, in the DFT code (80 atoms): 323 s on 16 vCPUs (AMD EPYC).", "PBEsol states of a free atom in the DFT code (1 atoms): 10 s on 8 vCPUs (AMD EPYC).", "PBEsol points that settle a minimum, and its search for lower states, in the DFT code, 3 runs (81 atoms): 787 to 1,150 s each on 16 vCPUs (Intel Xeon, Intel Xeon Platinum 8488C).", "PBEsol points that settle a saddle, and its search for lower states, in the DFT code, 5 runs (81 atoms): 825 to 1,636 s each on 16 vCPUs (AMD EPYC, AMD EPYC 9755, Intel Xeon, Intel Xeon Platinum 8488C).", "RPBE relaxation of a bulk metal in the DFT code (1 atoms): 9 s on 8 vCPUs (AMD EPYC).", "RPBE relaxation of a clean slab, 2 runs (80 atoms): 50 to 303 s each on 16 vCPUs (AMD EPYC).", "RPBE single point of a clean slab, with the search for lower states, in the DFT code (80 atoms): 371 s on 16 vCPUs (AMD EPYC).", "RPBE states of a free atom in the DFT code (1 atoms): 9 s on 8 vCPUs (AMD EPYC).", "RPBE points that settle a minimum, and its search for lower states, in the DFT code, 3 runs (81 atoms): 513 to 1,821 s each on 16 vCPUs (AMD EPYC, Intel Xeon).", "RPBE points that settle a saddle, and its search for lower states, in the DFT code, 5 runs (81 atoms): 909 to 2,220 s each on 16 vCPUs (AMD EPYC, AMD EPYC 9755, Intel Xeon)."]}